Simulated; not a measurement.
{"formula": "V5CrGe2", "space_group": "P-4m2", "property": "relaxed structure and formation energy", "method": {"name": "r²SCAN", "program": "dft", "known_error": "On magnetic metals in our tests, it missed measured formation enthalpies by 0.08 eV per atom and volumes by 2% on average. Its competing phases and elements may have used one too. Put on one zero, their energies agreed within 0.13 meV per atom in nine of ten, but about one magnetic run in fifty ended in another state."}, "notes": ["A learned potential took the relaxation's first steps, and DFT finished it. No distortion of lower symmetry was looked for, except any that an order of spins or orbitals brings, so the crystal may be unstable against one.", "The hull is built from a list of measured and predicted phases of these elements, in the same method. Most of those were relaxed by a learned potential and then loosely by DFT, which in a few left the potential's cell as it was.", "In our tests the cohesive energies of 22 transition metals missed by 0.4 eV per atom on average, and a compound carries its elements' errors in proportion.", "The states at the Fermi level are averaged over about 0.1 eV.", "A label such as V1 counts that element's sites, in the structure's order.", "The formation energy is relative to bcc V, antiferromagnetic bcc Cr and diamond Ge.", "Our list of phases has no other structure of this formula, so none was compared.", "r²SCAN puts the magnetic metals Cr, Fe and Co too low in energy beside many of their compounds, so one that has been made can seem unstable, most of all where that element is among its competing phases. In our tests, the formation energies of CoSb, Co₂P, Zr₂Co, HfCo₂, FeGe, FeSi and Cr₃Si lay about 0.1 to 0.2 eV per atom above measured ones, but those of Pt's alloys with Cr or Fe (CrPt₃, FePt, FePt₃ and Fe₃Pt) lay about as far below.", "r²SCAN can give a metal moments that are too large, or that the real one lacks, and can choose the wrong order."], "values": {"formation_energy_eV_per_atom": -0.338, "energy_above_hull_meV_per_atom": 8, "cohesive_energy_eV_per_atom": 4.66, "band_gap_eV": 0.0, "states_at_fermi_level_per_eV_per_atom": 0.96, "unenhanced_sommerfeld_coefficient_mJ_per_K2_per_mol_of_atoms": 2.27, "density_g_per_cm3": 7.16, "volume_Å3_per_atom": 13.1, "magnetic_order": "antiferromagnetic", "kind_of_order_is_decided_in_this_method": true, "net_moment_μB_per_formula_unit": 0.0, "dimensions_of_bonding": 3, "is_polar": false, "nearest_neighbours_Å": {"V–V": 2.33, "V–Cr": 2.35, "V–Ge": 2.63}, "neighbours": {"V1": "2 Cr at 2.35 Å (180° apart), 4 Ge at 2.63 Å and 8 V at 2.89 Å", "V2": "8 V (2 at 2.33 to 2.39 and 6 at 2.87 to 2.89 Å), 4 Ge (3 at 2.63 and 1 at 2.64 Å) and 2 Cr at 2.89 Å", "Cr": "10 V (2 at 2.35 and 8 at 2.89 Å, the nearest two 180° apart) and 4 Ge at 2.64 Å", "Ge": "10 V (8 at 2.63 and 2 at 2.64 Å) and 2 Cr at 2.64 Å [icosahedron]"}, "lowest_mixture_of_other_formulas": [{"formula": "V3Ge", "space_group": "Pm-3n", "share_of_atoms": 0.625, "formation_energy_eV_per_atom": -0.384, "structure_is_from": "the Materials Project"}, {"formula": "V5Ge3", "space_group": "I4/mcm", "share_of_atoms": 0.25, "formation_energy_eV_per_atom": -0.422, "structure_is_from": "the Materials Project"}, {"formula": "Cr", "share_of_atoms": 0.125}], "energy_above_that_mixture_meV_per_atom": 8}, "structure": {"cell": {"a": 4.718, "c": 4.708}, "sites": [["V", "1a", 0, 0, 0], ["V", "4k", 0.253, 0.5, 0.2497], ["Cr", "1d", 0, 0, 0.5], ["Ge", "2g", 0, 0.5, 0.7508]], "relaxed_in": "r²SCAN", "before_relaxation": {"source": "a calculated one from the Open Quantum Materials Database", "space_group": "P-4m2", "cell": {"a": 4.705, "c": 4.724}, "sites": [["V", "1a", 0, 0, 0], ["V", "4k", 0.2498, 0.5, 0.2506], ["Cr", "1d", 0, 0, 0.5], ["Ge", "2g", 0, 0.5, 0.7496]]}}, "notes_on_the_results": {"notes": ["The relaxed crystal is itself among the listed phases, one from OQMD."]}, "run_times": {"relaxation_and_ground_state": ["The learned potential PET-OMat, first guess at the structure, which DFT may not use (8 atoms): 7 s on 4 vCPUs (AMD EPYC).", "r²SCAN single point, 5 runs (8 atoms, spin-polarised): from 47 s (5×5×5 k-mesh) to 91 s (400 k-points, light settings) on 4 vCPUs (AMD EPYC), summing to 6.5 min.", "r²SCAN single point, 3 runs (spin-polarised, light settings): from 72 s (16 atoms, 216 k-points) to 8.9 min (32 atoms, 108 k-points) on 16 vCPUs (AMD EPYC), summing to 12 min.", "r²SCAN relaxation, 3 runs (spin-polarised): from 17 s (8 atoms, 360 k-points, 5 steps) to 45 s (16 atoms, 180 k-points, 6 steps) on 16 vCPUs (AMD EPYC), summing to 85 s.", "r²SCAN single point, 11 runs: from 15 s (8 atoms, 432 k-points, light settings) to 64 s (16 atoms, 216 k-points, spin-polarised, light settings) on 4 vCPUs (AMD EPYC), summing to 6.2 min.", "r²SCAN single point, 6 runs (spin-polarised): from 28 s (16 atoms, 6×6×6 k-mesh, light settings) to 44 s (32 atoms, 108 k-points, light settings) on 16 vCPUs (AMD EPYC), summing to 3.5 min.", "r²SCAN single point with band energies (16 atoms, 432 k-points, bands at 128 k-points, spin-polarised): 61 s on 16 vCPUs (AMD EPYC).", "Together these used 5.6 vCPU-hours."]}}